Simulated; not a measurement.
{"formula": "Pd8Al2Se", "space_group": "P4/mmm", "property": "relaxed structure and formation energy", "method": {"name": "r²SCAN", "program": "dft", "known_error": "On alloys and other crystals with few anions or none in our tests, it missed measured formation enthalpies by 0.05 eV per atom and volumes by 1.5% on average. Its competing phases and elements may have used any of our builds. Put on one zero, their energies agreed within 0.13 meV per atom in nine of ten, but about one magnetic run in fifty ended in another state."}, "notes": ["A learned potential took the relaxation's first steps, and DFT finished it. No distortion of lower symmetry was looked for, except any that an order of spins or orbitals brings, so the crystal may be unstable against one.", "The hull is built from a list of measured and predicted phases of these elements, in the same method. Most of those were relaxed by a learned potential and then loosely by DFT, which in a few left the potential's cell as it was.", "In our tests the cohesive energies of 22 transition metals missed by 0.4 eV per atom on average, and a compound carries its elements' errors in proportion.", "The states at the Fermi level are averaged over about 0.1 eV.", "A label such as Pd1 counts that element's sites, in the structure's order.", "The formation energy is relative to fcc Pd (ferromagnetic in r²SCAN, unlike the real metal; the moments lower that metal by about 10 meV per Pd atom), fcc Al and trigonal Se.", "Our list of phases has no other structure of this formula, so none was compared."], "values": {"formation_energy_eV_per_atom": -0.542, "energy_above_hull_meV_per_atom": 11, "cohesive_energy_eV_per_atom": 4.41, "band_gap_eV": 0.0, "states_at_fermi_level_per_eV_per_atom": 0.27, "unenhanced_sommerfeld_coefficient_mJ_per_K2_per_mol_of_atoms": 0.63, "density_g_per_cm3": 9.76, "volume_Å3_per_atom": 15.23, "magnetic_order": "none", "dimensions_of_bonding": 3, "is_polar": false, "nearest_neighbours_Å": {"Pd–Se": 2.56, "Pd–Al": 2.71, "Pd–Pd": 2.72}, "neighbours": {"Pd1": "4 Al at 2.71 Å and 8 Pd (4 at 2.73 and 4 at 2.78 Å) [cuboctahedron]", "Pd2": "8 Pd (4 at 2.72 and 4 at 2.73 Å) and 4 Al at 2.78 Å [cuboctahedron]", "Pd3": "2 Se at 2.56 Å, 7 Pd (2 at 2.72, 4 at 2.78 and 1 at 3.27 Å) and 2 Al at 2.74 Å", "Al": "12 Pd (4 at 2.71, 4 at 2.74 and 4 at 2.78 Å) [cuboctahedron]", "Se": "8 Pd at 2.56 Å [SePd₈ cube]"}, "shortest_distances_of_other_pairs_Å": {"Al–Al": 3.71}, "lowest_mixture_of_other_formulas": [{"formula": "Pd13Al5", "space_group": "C2/m", "share_of_atoms": 0.427, "formation_energy_eV_per_atom": -0.714, "structure_is_by_analogy": true}, {"formula": "Pd5Al", "space_group": "Pnma", "share_of_atoms": 0.379, "formation_energy_eV_per_atom": -0.463, "structure_is_from": "the Materials Project"}, {"formula": "Pd17Se15", "space_group": "Pm-3m", "share_of_atoms": 0.194, "formation_energy_eV_per_atom": -0.375, "structure_is_from": "the Materials Project"}], "energy_above_that_mixture_meV_per_atom": 11}, "structure": {"cell": {"a": 3.938, "c": 10.803}, "sites": [["Pd", "2e", 0, 0.5, 0.5], ["Pd", "2g", 0, 0, 0.3253], ["Pd", "4i", 0, 0.5, 0.1515], ["Al", "2h", 0.5, 0.5, 0.3281], ["Se", "1a", 0, 0, 0]], "relaxed_in": "r²SCAN", "before_relaxation": {"source": "a guess, made by putting other elements into another crystal's structure, and relaxing or resizing it with learned potentials", "space_group": "P4/mmm", "cell": {"a": 3.945, "c": 10.821}, "sites": [["Pd", "2e", 0, 0.5, 0.5], ["Pd", "2g", 0, 0, 0.3252], ["Pd", "4i", 0, 0.5, 0.1523], ["Al", "2h", 0.5, 0.5, 0.3255], ["Se", "1a", 0, 0, 0]]}}, "notes_on_the_results": {"notes": ["The relaxed crystal is itself among the listed phases, one built by analogy with a form of Pd₈In₂Se.", "No lower state came from starting with parallel spins."]}, "run_times": {"relaxation_and_ground_state": ["The learned potential PET-MAD, first guess at the structure, which DFT may not use (11 atoms): 8 s on 4 vCPUs (AMD EPYC).", "r²SCAN single point, 5 runs (11 atoms): from 11 s (64 k-points, spin-polarised) to 23 s (588 k-points) on 4 vCPUs (AMD EPYC), summing to 80 s.", "r²SCAN relaxation, 2 runs (11 atoms): 10 s (588 k-points, 4 steps) and 11 s (256 k-points, 6 steps) on 16 vCPUs (AMD EPYC).", "r²SCAN single point with band energies (11 atoms, 256 k-points, bands at 126 k-points): 11 s on 16 vCPUs (AMD EPYC).", "Together these used 14 vCPU-minutes."]}}